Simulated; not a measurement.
{"step": "CH2CHCCCHCHC* → CHCHCCCHCHC* + H*", "face": "Ir(100)", "about": "Part of a network of reactions for the thermal atomic layer deposition of Ir on itself. The slab was cut from the crystal at rev-vdW-DF2's lattice (a = 3.859 Å), and is 7.7 Å thick, with its lowest 60% of atoms held. In rev-vdW-DF2 its surface energy is 22% above that of the lowest face that was tried, (111). In rev-vdW-DF2's tests of this slab with Cl, CO and an adatom, a finer k-mesh than the energies' moved an energy of adsorption by up to 0.009 eV (0.5%), a wider cell (where the site was the same) by 0.02 eV (0.9%), and more held layers by 0.06 eV (3.3%), where the percentages are of those energies' mean size. This face is as it was cut. A real clean Ir(100) takes on a denser, nearly hexagonal top layer, which many adsorbates undo, and which wasn't calculated.", "method": "Plane-wave PAW DFT in our DFT code. rev-vdW-DF2 made the structures and vibrations, from starts that learned potentials proposed, and r²SCAN+rVV10, optB88-vdW and RPBE are single points on those structures. optB88-vdW is close kin to rev-vdW-DF2, so their agreement shows little, and RPBE has no dispersion, so it binds large fragments too weakly. A star marks what is adsorbed. Each fragment is alone in its cell on a clean face, where a film that grows is crowded and rough. Energies are electronic, with no zero-point energy unless they say so. The slab is Ir80, with its lowest 48 atoms held, in a cell of 1.19 nm² by 25 Å, with a dipole correction. Its k-mesh is 2×2 shifted for structures and 3×3 shifted for energies, which are extrapolated from a Gaussian smearing of 0.2 eV. Each energy had a search for lower electronic states. rev-vdW-DF2's also tested for a magnet, and the other methods have spin only where it found one. Wavenumbers are with the slab held still, so by the reduced mass the stretch of a bond to one of its atoms is too low, by up to about half where that atom is much the lighter. Reactants and products are each at their lowest found, and apart, from runs that aren't among those timed here. Atoms count as bonded within 1.22 times the sum of their covalent radii plus 0.1 Å, and hollows of different stacking aren't told apart.", "search": "The learned potential PET-MAD began 18 scans and 40 guesses with the bonds half made, and refined the lowest, which it also tried at 24 other places. Another learned potential climbed from 32 copies of the lowest tops. DFT tried 2 of the lowest paths, and a lower one may exist. Moves between sites and conformers are taken to be faster than the step. One calculator jumped between all these structures, which is the likely cause of any warning on its trajectory's energy.", "known_errors": ["Against 15 barriers of small molecules on Ru, Rh, Ir and NiAl, derived from measurements (three are those of functionals that match molecular beams, one of them RPBE), the mean absolute error was 0.41 eV (46% of the mean size) in rev-vdW-DF2, 0.50 (55%) in r²SCAN+rVV10, 0.35 (39%) in optB88-vdW and 0.16 (18%) in RPBE. On average rev-vdW-DF2 put the 7 from the gas 0.56 eV (77%) too low, the 5 splittings on the surface 0.29 eV (31%) too low and the 3 recombinations 0.28 eV (22%) too high. In rev-vdW-DF2, 29 differences between them of over 0.2 eV (0.87 on average) were 58% off, and 86% had the right sign. So rev-vdW-DF2 missed our pass mark (0.2 eV and 25%, with differences under 50% off and 85% right in sign). RPBE met it. Trends between faces are barely tested. No measured case had a halogen, a precursor or a large ligand, or was on Mo or a silicide.", "A random 162 steps were searched again on PET-MAD alone, about three times as hard and from another seed. In rev-vdW-DF2 its top was over 0.1 eV lower (about 14% of a typical barrier) in 24, and that much higher in 11. Only 10 of the lower ones were converged saddles that lead to the products, and those were at most 0.5 eV lower.", "As a test of the program alone, VASP made r²SCAN+rVV10 single points on the same structures for 1099 steps of smaller fragments without spin. Its barriers differed from our DFT code's by a mean 0.004 eV (0.6% of their mean size), and by at most 0.03."], "outcome": "The top is a saddle that was converged on DFT's forces, with a negative curvature along its mode. DFT relaxations from its two sides gave the structures before and after it. Those could stop at 0.05 eV/Å, so either may be a shelf and no true minimum.", "top_above_the_reactants_eV": {"rev-vdW-DF2": 0.33, "r²SCAN+rVV10": 0.27, "optB88-vdW": 0.41, "RPBE": 0.42, "range": "0.15 eV, 42% of their mean size (0.14 eV without RPBE)"}, "reaction_energy_eV": {"rev-vdW-DF2": -0.3, "r²SCAN+rVV10": -0.41, "optB88-vdW": -0.22, "RPBE": -0.2, "range": "0.21 eV, 74% of their mean size (0.19 eV without RPBE)", "signs": "agree"}, "rates": {"about": "By transition-state theory, at kT/h over the highest in free energy of the top and the two sides, with no tunnelling, diffusion or count of equivalent paths. Where two fragments meet, a constant is per site, and is to be multiplied by both coverages. The adsorbate's atoms vibrate harmonically on a rigid slab, with imaginary modes and those under 50 cm⁻¹ raised to that, which understates the entropy of what is loosely bound.", "°C": [200, 300, 400], "forward": {"rev-vdW-DF2_zero_point_change_to_the_top_eV": -0.14, "rev-vdW-DF2_prefactor_over_the_top_at_300_°C_per_s": "6.9e+12", "log10_rate_constant_per_s": {"rev-vdW-DF2": [10.8, 11.2, 11.5], "r²SCAN+rVV10": [11.4, 11.7, 11.9], "optB88-vdW": [9.9, 10.5, 10.9], "RPBE": [9.8, 10.4, 10.8], "range": [1.6, 1.3, 1.1], "range_without_RPBE": [1.5, 1.2, 1.0]}}, "backward": {"rev-vdW-DF2_zero_point_change_to_the_top_eV": 0.0, "rev-vdW-DF2_prefactor_over_the_top_at_300_°C_per_s": "9.2e+12", "log10_rate_constant_per_s": {"rev-vdW-DF2": [6.2, 7.5, 8.3], "r²SCAN+rVV10": [5.7, 7.0, 7.9], "optB88-vdW": [6.2, 7.4, 8.3], "RPBE": [6.4, 7.6, 8.4], "range": [0.7, 0.6, 0.5], "range_without_RPBE": [0.5, 0.5, 0.4]}}}, "in_rev-vdW-DF2": {"apart": {"CH2CHCCCHCHC*": "C to 2 Ir (×3); C to 1 Ir (×3)", "CHCHCCCHCHC*": "C to 2 Ir (×4); C to 1 Ir (×2)", "H*": "H to 2 Ir"}, "along_the_path": {"before": {"eV_against_the_top_on_the_structures_mesh": -0.33, "parting_C10–H11_Å": 1.1, "bonded": "C to 2 Ir (×3); C to 1 Ir (×3)"}, "top": {"eV_against_the_top_on_the_structures_mesh": 0.0, "parting_C10–H11_Å": 1.53, "bonded": "C to 2 Ir (×4); C to 1 Ir (×2); H to 1 Ir"}, "after": {"eV_against_the_top_on_the_structures_mesh": -0.64, "parting_C10–H11_Å": 2.95, "bonded": "C to 2 Ir (×4); C to 1 Ir (×2); H to 2 Ir"}}, "at_the_top": {"bonds_to_the_slab_Å": {"C1–Ir(s)": [1.91, 2.03], "C4–Ir(s)": [2.19], "C6–Ir(s)": [2.09, 2.23], "C7–Ir(s)": [2.01, 2.15], "C8–Ir(s)": [2.27], "C10–Ir(s)": [2.1, 2.25], "H11–Ir(s)": [1.66]}, "own_bonds_Å": {"C1–C2": 1.42, "C2–C4": 1.45, "C4–C6": 1.44, "C6–C7": 1.46, "C7–C8": 1.43, "C8–C10": 1.49}, "bader_charge_e": -0.83, "bader_charges_e": {"C1": -0.32, "C2": -0.07, "C4": -0.07, "C6": -0.17, "C7": -0.24, "C8": -0.05, "C10": -0.21}, "work_function_eV": {"clean": 5.81, "with_it": 4.78}, "d_band_centre_of_the_bonded_atoms_when_clean_eV": -2.02, "largest_move_of_a_slab_atom_Å": 0.26, "wavenumbers_cm-1": "789i 184 216 274 295 338 371 381 425 431 468 497 503 566 592 673 723 774 841 865 919 939 983 1031 1115 1156 1170 1224 1306 1339 1394 1918 2991 3025 3062 3081", "structure_Å": "C1 0.00 0.00 1.29; C2 -1.16 0.19 2.09; H3 -1.57 -0.57 2.76; C4 -1.52 1.59 2.23; H5 -2.27 1.94 2.94; C6 -0.62 2.49 1.53; C7 -0.72 3.94 1.44; C8 -0.02 5.05 2.00; H9 0.66 4.91 2.86; C10 -0.37 6.46 1.67; H11 -1.90 6.58 1.76; H12 -0.20 7.17 2.50; Ir(s) 0.84 -1.21 0.07; Ir(s) 0.76 1.58 0.26; Ir(s) -2.10 1.60 0.11; Ir(s) -2.07 4.28 -0.01; Ir(s) 0.90 4.31 0.06; Ir(s) -1.96 6.98 0.15; Ir(s) 0.81 7.01 0.03"}}, "run_times": ["a search for a fragment's poses with the learned potential PET-MAD (92 atoms): 888 s on 16 vCPUs (AMD EPYC).", "a search for a step's saddles with the learned potential PET-MAD (92 atoms): 384 s on 16 vCPUs (AMD EPYC).", "rev-vdW-DF2 search for a saddle and its ends in our DFT code, with the learned potential PET-MAD choosing the steps (92 atoms): 1,732 s on 16 vCPUs (Intel Xeon).", "rev-vdW-DF2 relaxation of a slab in our DFT code (80 atoms): 58 s on 16 vCPUs (Intel Xeon).", "rev-vdW-DF2 single point on a slab in our DFT code, with a search for lower electronic states, 3 runs (80 to 92 atoms): 29 to 912 s each on 16 vCPUs (AMD EPYC, Intel Xeon).", "r²SCAN+rVV10 single point on a slab in our DFT code, with a search for lower electronic states, 2 runs (80 to 92 atoms): 193 to 314 s each on 16 vCPUs (AMD EPYC, Intel Xeon).", "optB88-vdW single point on a slab in our DFT code, with a search for lower electronic states, 2 runs (80 to 92 atoms): 49 to 84 s each on 16 vCPUs (AMD EPYC).", "RPBE single point on a slab in our DFT code, with a search for lower electronic states, 2 runs (80 to 92 atoms): 56 to 74 s each on 16 vCPUs (AMD EPYC).", "searches for saddles and their ends with a learned potential, and not DFT (92 atoms): 12 s on one shared H100.", "rev-vdW-DF2 force constants of an adsorbate by finite differences in our DFT code, 2 runs (92 atoms): 1,478 to 5,143 s each on 16 vCPUs (Intel Xeon)."]}